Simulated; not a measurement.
{"material": "amorphous SiO₂/largely crystalline HfO₂ with an oxide layer of 75% Sm and 25% Ta", "family": "dipole layers between amorphous silica and largely crystalline hafnia", "design": {"dopant": "Sm", "codopant": "Ta", "share": 25}, "added_cations_1e14_per_cm2": {"Sm": 5.44, "Ta": 1.81}, "method": "Learned potentials made this structure. NEP89 quenched the two films, and PET-MAD relaxed them, and then, with every mass set to 25 u, melted the middle of the stack at 5000 K, held it at 3200 K for 4.5 ps, cooled it to 1400 K in 9 ps and then to 100 K, and relaxed it. r²SCAN in our DFT code at 500 eV (PAW, Γ point, dipole correction) then relaxed it for up to 12 steps, towards 0.12 eV/Å. Atoms tagged 0 stayed where the potentials put them, and those tagged 2 moved as one body. The undoped stacks' and crystalline oxides' values were calculated beforehand in our DFT code, with the same PAW files. A threshold shift is the vacuum step of a blank, which is the same stack with a layer of HfO₂, less this stack's. The learned potential is poor for open 4f shells, so it melted Y in place of Sm, and only the DFT relaxation tells the two apart. There Sm is trivalent, with its 4f electrons held in the core, so their levels are left out of the gap.", "check_against_measurements": "This method missed its check: for six elements, differences between mean shifts were 0.32 V off, where 0.25 was allowed and predicting no change gives 0.44. That supports a large change's direction, and not its size. The other quantities are unchecked. No measured shift was compared for Sm.", "limits": "There is no silicon channel, gate metal or fixed charge, and the layer was put at the interface by hand. The potentials have no explicit long-range electrostatics. PET-MAD's energies favour large dipoles more than r²SCAN's do, so it probably exaggerates differences between layers. The slab's free faces can set its gap. The melt's height is fixed by an assumed volume for each oxide, which the added thickness mostly repeats.", "note": "This is one small glass. Its step scatters from glass to glass by 0.6 to 1.2 V, depending on the layer, so only the mean of many is a prediction. A state's shares are as our DFT code divides it among the atoms, and another division would give other shares.", "caution": "Some of these results are doubtful; see the notes after them.", "zero_of_the_shifts": "The blank only adds HfO₂ to HfO₂, which should shift nothing, yet its vacuum step lies 0.26 ± 0.05 V from that of the stack with no layer, for an unknown cause. So the zero of these shifts is unsure by about that much, and those from the blank were mostly more negative than the measured ones.", "threshold_shift_of_all_cells_V": {"mean": -0.351, "standard_error": 0.07, "cells": 128, "mean_from_the_stack_with_no_layer": -0.087}, "r2SCAN": {"vacuum_step_hafnia_less_silica_eV": -1.064, "slab_gap_eV": 3.552, "highest_filled_state_shares": {"Si": 0.0, "O": 0.96, "Hf": 0.04, "Sm": 0.0, "Ta": 0.0}, "lowest_empty_state_shares": {"Si": 0.01, "O": 0.37, "Hf": 0.06, "Sm": 0.02, "Ta": 0.54}, "threshold_shift_V": 0.443, "largest_force_left_eV_per_angstrom": 0.096, "dopants": {"Sm": {"effective_coordination_number": 5.76, "oxygen_bond_angstrom": 2.34, "share_of_its_oxygens_on_Si": 0.42, "share_of_its_oxygens_on_Hf": 0.58}, "Ta": {"effective_coordination_number": 5.58, "oxygen_bond_angstrom": 1.986, "share_of_its_oxygens_on_Si": 0.27, "share_of_its_oxygens_on_Hf": 0.64}}, "Si_O_Si_bridges": 41, "oxygens_on_one_Si": 14, "O_O_bonds": 0}, "structure_from_the_learned_potentials": {"cell_angstrom": [10.5, 10.5, 30.0], "elements": "Si O O Si Si O O O O Si O O O Si O Si O Si O O O O Si O Si Si Si Si O O Si O O O Si Si Si Si O O O O Si O O O Si O O O O O O O O Si O O O O O O O O O Si O Si O Si O Si O O O Hf O O Hf O Hf Hf Hf O O Hf Hf O Hf O O O Hf O Hf O O O O O Hf Hf O O Hf O Hf O O O O O O Hf Hf O O Hf O O O O O Hf O Hf O O O Hf O Hf O O O Hf Hf O O Hf O O O O Sm O O Sm O O O Ta Sm O O O O Sm O O Ta O O Sm Sm O", "tags": "0111101011101010110111000111001100110100100001010011111111011110001000012122112121212112222112111121222122111121111221221211222222122112121121211111111111111111111111", "positions_angstrom": [[6.169, 8.598, 8.744], [10.474, 0.422, 12.798], [9.692, 3.095, 10.094], [9.136, 0.329, 11.894], [7.814, 5.218, 13.197], [3.147, 6.063, 6.985], [6.248, 8.211, 12.526], [7.966, 6.501, 6.241], [5.302, 8.335, 10.053], [7.812, 7.9, 12.276], [9.403, 1.916, 17.436], [3.481, 0.656, 8.404], [7.206, 4.639, 14.612], [1.668, 5.991, 7.675], [2.78, 7.693, 13.959], [1.436, 3.488, 6.376], [2.669, 10.358, 14.401], [3.557, 9.177, 13.806], [7.749, 8.847, 8.935], [8.892, 2.427, 14.905], [4.993, 1.36, 10.417], [1.709, 6.94, 11.778], [9.06, 3.06, 6.721], [9.16, 4.525, 7.366], [2.323, 1.757, 8.592], [10.169, 3.989, 11.397], [4.957, 5.221, 12.051], [0.85, 6.773, 10.425], [2.502, 4.258, 5.362], [5.231, 5.897, 5.585], [8.837, 7.841, 9.651], [8.966, 4.369, 12.476], [0.892, 1.212, 9.114], [1.892, 6.64, 9.154], [4.94, 8.131, 11.58], [7.798, 1.444, 14.183], [6.396, 6.218, 6.728], [1.339, 7.147, 13.328], [6.425, 4.864, 7.666], [9.197, 1.808, 7.755], [6.554, 5.211, 12.182], [5.918, 7.503, 7.584], [6.14, 3.351, 7.089], [2.119, 2.193, 7.04], [5.834, 2.175, 8.158], [2.834, 2.683, 9.854], [3.899, 4.96, 6.012], [3.905, 9.217, 12.208], [10.445, 3.09, 5.781], [4.702, 3.563, 6.34], [8.93, 9.006, 21.06], [4.858, 8.97, 14.737], [0.047, 5.4, 10.667], [3.694, 2.277, 12.593], [4.361, 6.632, 11.62], [4.016, 2.552, 10.983], [0.799, 3.246, 12.248], [9.199, 0.598, 10.28], [7.493, 2.953, 6.206], [0.213, 8.21, 13.518], [7.987, 7.168, 10.85], [10.356, 8.092, 10.238], [1.008, 5.801, 14.234], [9.209, 6.753, 8.572], [0.376, 6.528, 6.754], [5.028, 0.92, 8.823], [7.972, 10.47, 14.844], [9.854, 1.72, 9.237], [5.696, 10.062, 8.323], [9.309, 6.097, 7.124], [1.32, 4.409, 7.735], [10.069, 2.245, 16.031], [7.369, 10.103, 22.82], [0.533, 1.028, 15.537], [2.116, 2.368, 24.585], [5.62, 3.739, 23.11], [4.346, 4.944, 13.551], [6.269, 1.933, 14.439], [3.871, 6.323, 24.213], [2.041, 9.005, 21.094], [2.119, 3.738, 23.112], [4.73, 3.11, 14.317], [9.119, 8.989, 23.113], [4.964, 4.361, 16.137], [5.622, 5.177, 24.636], [6.501, 10.485, 19.323], [0.229, 9.516, 20.437], [7.368, 7.577, 22.628], [0.371, 6.324, 24.213], [0.366, 7.576, 22.628], [9.119, 7.619, 24.586], [5.836, 9.05, 20.855], [9.125, 7.377, 17.824], [5.621, 10.428, 24.636], [3.311, 3.723, 17.167], [2.658, 9.752, 18.704], [4.703, 0.708, 20.136], [7.708, 1.408, 19.6], [2.116, 7.618, 24.588], [6.93, 3.819, 17.94], [2.118, 8.988, 23.114], [7.371, 6.324, 24.212], [3.864, 7.576, 22.629], [3.252, 2.483, 15.445], [0.37, 1.075, 24.21], [0.369, 10.102, 22.822], [9.58, 2.202, 19.371], [0.495, 3.607, 16.048], [5.997, 6.122, 20.566], [8.893, 3.795, 20.646], [0.366, 2.326, 22.626], [0.476, 7.498, 16.314], [7.562, 8.757, 18.796], [0.19, 5.164, 20.107], [7.166, 4.61, 19.803], [9.119, 10.427, 24.636], [3.863, 2.326, 22.627], [3.909, 2.622, 20.196], [0.371, 4.853, 22.823], [2.12, 10.426, 24.637], [2.524, 3.82, 21.01], [5.617, 2.369, 24.582], [1.867, 6.238, 20.263], [3.807, 5.729, 20.57], [2.122, 5.176, 24.638], [3.87, 1.075, 24.211], [9.117, 2.369, 24.582], [3.87, 4.852, 22.823], [5.617, 7.619, 24.584], [9.12, 3.74, 23.11], [0.026, 8.517, 18.78], [7.37, 1.076, 24.209], [3.869, 10.102, 22.823], [3.352, 2.076, 18.257], [3.93, 7.474, 19.531], [5.619, 8.99, 23.112], [3.782, 9.327, 20.268], [7.365, 2.328, 22.626], [5.553, 3.624, 20.828], [7.39, 7.632, 20.52], [9.121, 5.178, 24.636], [7.466, 6.146, 18.239], [7.37, 4.855, 22.82], [3.336, 8.23, 16.703], [1.562, 1.713, 13.535], [8.642, 8.47, 16.293], [8.05, 1.361, 12.576], [2.002, 7.508, 18.217], [0.13, 5.914, 18.19], [8.968, 5.617, 16.244], [2.365, 5.506, 16.706], [0.428, 5.604, 16.053], [10.069, 9.52, 14.969], [8.876, 6.287, 20.235], [0.284, 0.843, 19.987], [5.585, 10.376, 17.513], [8.241, 6.805, 13.41], [3.44, 10.453, 16.828], [3.975, 4.52, 18.951], [8.555, 9.317, 12.187], [7.028, 5.15, 16.535], [0.542, 3.55, 19.137], [4.643, 4.048, 11.002], [4.061, 6.652, 15.478], [6.626, 9.1, 16.024], [6.145, 6.796, 16.12]]}, "structure_after_r2SCAN": {"cell_angstrom": [10.5, 10.5, 30.0], "elements": "Si O O Si Si O O O O Si O O O Si O Si O Si O O O O Si O Si Si Si Si O O Si O O O Si Si Si Si O O O O Si O O O Si O O O O O O O O Si O O O O O O O O O Si O Si O Si O Si O O O Hf O O Hf O Hf Hf Hf O O Hf Hf O Hf O O O Hf O Hf O O O O O Hf Hf O O Hf O Hf O O O O O O Hf Hf O O Hf O O O O O Hf O Hf O O O Hf O Hf O O O Hf Hf O O Hf O O O O Sm O O Sm O O O Ta Sm O O O O Sm O O Ta O O Sm Sm O", "tags": "0111101011101010110111000111001100110100100001010011111111011110001000012122112121212112222112111121222122111121111221221211222222122112121121211111111111111111111111", "positions_angstrom": [[6.169, 8.598, 8.744], [10.465, 0.446, 12.757], [9.626, 3.095, 10.064], [9.133, 0.325, 11.851], [7.77, 5.211, 13.162], [3.147, 6.063, 6.985], [6.24, 8.255, 12.496], [7.966, 6.501, 6.241], [5.294, 8.291, 10.024], [7.804, 7.907, 12.268], [9.265, 1.941, 17.303], [3.481, 0.656, 8.404], [7.137, 4.593, 14.555], [1.668, 5.991, 7.675], [2.717, 7.714, 13.839], [1.436, 3.488, 6.376], [2.469, 10.322, 14.223], [3.454, 9.205, 13.67], [7.749, 8.847, 8.935], [9.068, 2.408, 14.726], [5.0, 1.36, 10.411], [1.728, 6.782, 11.709], [9.06, 3.06, 6.721], [9.16, 4.525, 7.366], [2.323, 1.757, 8.592], [10.108, 4.04, 11.32], [4.939, 5.212, 12.0], [0.82, 6.766, 10.385], [2.502, 4.258, 5.362], [5.231, 5.897, 5.585], [8.844, 7.849, 9.644], [8.94, 4.382, 12.445], [0.892, 1.212, 9.114], [1.892, 6.64, 9.154], [4.934, 8.136, 11.552], [7.872, 1.462, 14.106], [6.396, 6.218, 6.728], [1.322, 7.053, 13.233], [6.425, 4.864, 7.666], [9.197, 1.808, 7.755], [6.534, 5.203, 12.123], [5.918, 7.503, 7.584], [6.14, 3.351, 7.089], [2.119, 2.193, 7.04], [5.834, 2.175, 8.158], [2.838, 2.684, 9.842], [3.899, 4.96, 6.012], [3.865, 9.231, 12.092], [10.445, 3.09, 5.781], [4.702, 3.563, 6.34], [8.8, 8.937, 20.854], [4.748, 9.108, 14.622], [-0.078, 5.445, 10.566], [3.747, 2.3, 12.571], [4.353, 6.643, 11.637], [4.03, 2.564, 10.958], [0.814, 3.369, 12.108], [9.208, 0.569, 10.242], [7.493, 2.953, 6.206], [0.13, 8.054, 13.308], [8.001, 7.175, 10.848], [10.366, 8.114, 10.216], [1.052, 5.732, 14.191], [9.209, 6.753, 8.572], [0.376, 6.528, 6.754], [5.028, 0.92, 8.823], [8.048, 10.509, 14.786], [9.854, 1.72, 9.237], [5.696, 10.062, 8.323], [9.309, 6.097, 7.124], [1.32, 4.409, 7.735], [10.106, 2.216, 15.989], [7.228, 9.967, 22.62], [0.621, 0.995, 15.64], [1.974, 2.232, 24.386], [5.478, 3.603, 22.91], [4.335, 4.895, 13.49], [6.357, 1.949, 14.423], [3.73, 6.187, 24.013], [1.896, 8.909, 20.888], [1.978, 3.602, 22.913], [4.816, 3.117, 14.302], [8.977, 8.853, 22.913], [4.944, 4.339, 16.113], [5.481, 5.042, 24.437], [6.401, 10.497, 19.211], [0.098, 9.526, 20.288], [7.226, 7.441, 22.429], [0.23, 6.188, 24.013], [0.225, 7.44, 22.429], [8.978, 7.483, 24.386], [5.74, 8.991, 20.68], [9.05, 7.402, 17.664], [5.48, 10.292, 24.436], [3.219, 3.712, 17.089], [2.61, 9.789, 18.61], [4.621, 0.702, 20.042], [7.646, 1.379, 19.491], [1.975, 7.482, 24.388], [6.892, 3.823, 17.92], [1.977, 8.852, 22.914], [7.23, 6.188, 24.012], [3.723, 7.44, 22.43], [3.312, 2.432, 15.377], [0.228, 0.939, 24.011], [0.228, 9.966, 22.623], [9.499, 2.18, 19.241], [0.572, 3.556, 15.98], [5.885, 6.072, 20.432], [8.843, 3.691, 20.58], [0.224, 2.19, 22.427], [0.433, 7.455, 16.166], [7.439, 8.767, 18.57], [0.102, 5.115, 20.03], [7.104, 4.558, 19.785], [8.978, 10.291, 24.436], [3.721, 2.19, 22.427], [3.769, 2.587, 20.069], [0.23, 4.717, 22.623], [1.979, 10.291, 24.437], [2.309, 3.69, 20.844], [5.475, 2.233, 24.382], [1.792, 6.164, 20.19], [3.74, 5.728, 20.471], [1.981, 5.04, 24.438], [3.728, 0.939, 24.011], [8.975, 2.233, 24.382], [3.728, 4.716, 22.623], [5.476, 7.483, 24.384], [8.978, 3.604, 22.911], [-0.108, 8.613, 18.58], [7.229, 0.94, 24.009], [3.727, 9.966, 22.623], [3.196, 2.068, 18.157], [3.873, 7.466, 19.454], [5.477, 8.854, 22.912], [3.681, 9.339, 20.159], [7.224, 2.192, 22.426], [5.433, 3.572, 20.704], [7.274, 7.575, 20.28], [8.979, 5.042, 24.436], [7.409, 6.173, 18.198], [7.229, 4.719, 22.621], [3.278, 8.266, 16.583], [1.531, 1.886, 13.531], [8.609, 8.376, 16.082], [8.045, 1.376, 12.491], [1.924, 7.523, 18.155], [0.038, 5.958, 18.117], [8.92, 5.536, 16.169], [2.3, 5.497, 16.672], [0.384, 5.571, 15.997], [10.168, 9.482, 14.83], [8.75, 6.166, 20.222], [0.232, 0.848, 19.846], [5.513, 10.522, 17.423], [8.165, 6.793, 13.405], [3.301, 10.579, 16.638], [3.869, 4.491, 18.854], [8.552, 9.324, 12.189], [6.973, 5.14, 16.496], [0.394, 3.569, 18.934], [4.634, 4.065, 10.923], [4.009, 6.626, 15.381], [6.575, 9.175, 15.947], [6.133, 6.786, 16.056]]}, "notes_on_the_results": {"known_limit": "Where our DFT code holds a lanthanide's 4f shell in the core, it uses pslibrary's PAW files with an added f projector. That projector was set by agreement with VASP, so a repeat in VASP isn't wholly independent. "}, "run_times": ["melt and quench of 2 cells with the learned potential PET-MAD, 64 runs (166 atoms): 3,091 to 5,809 s each on 4 vCPUs (AMD EPYC, Intel Xeon).", "r²SCAN relaxation in our DFT code, 128 runs (166 atoms): 147 to 1,119 s each on 16 vCPUs (AMD EPYC, Intel Xeon).", "HSE06 single point in our DFT code, 4 runs (166 atoms): 480 to 665 s each on 16 vCPUs (AMD EPYC)."]}